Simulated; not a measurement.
{"formula": "Y2Au5F21", "space_group": "P2/c", "property": "surface energy and band edges", "of": {"face": "(1 0 -1)", "terminations": ["F, with F (out of AuF6) at 1.57 Å, Au at 1.75 Å, F at 1.86 Å, Y at 2.11 Å, 2 F at 2.71 Å, 2 F at 2.95 Å and AuF at 3.62 Å beneath it as cut", "F, with AuF5 (out of AuF6) at 1.53 Å, Au at 1.75 Å, F at 1.86 Å, Y at 2.11 Å, 2 F at 2.71 Å, 2 F at 2.95 Å and AuF at 3.62 Å beneath it as cut"]}, "method": {"name": "r²SCAN on a slab", "program": "dft"}, "notes": ["The cut isn't flat, but goes round some atoms.", "The cut breaks 5.3 Y–F (2.27 to 2.35 Å) bonds per nm², for the two new faces together.", "The slab's two sides differ, so its energy and stress are their means, and any pair of numbers is in the order of the terminations.", "The slab is bare and stoichiometric. A learned potential (PET-OMat) chose its cut.", "The values leave out spin–orbit coupling.", "The remaining notes are on the crystal's structure and ground state.", "In our tests on compounds of Rh, Ir, Pd, Pt or Au with oxygen or a halogen, the gap in r²SCAN was typically 30 to 50% narrower than HSE06's, which may itself be too wide.", "With spin–orbit coupling a gap in r²SCAN is usually too narrow, so it needn't be nearer the real one than the gap without."], "caution": "Some of these results are doubtful; see the notes after them.", "values": {"mean_surface_energy_J_per_m2": null, "ionisation_energy_eV": null, "electron_affinity_eV": null}, "structure": {"cell": {"a": 9.006, "b": 7.952, "c": 14.763, "beta": 126.43}, "sites": [["Y", "4g", 0.3137, 0.3296, 0.4983], ["Au", "2e", 0, 0.9738, 0.25], ["Au", "4g", 0.1931, 0.4387, 0.7072], ["Au", "4g", 0.3728, 0.1736, 0.0976], ["F", "2b", 0.5, 0.5, 0], ["F", "4g", 0.0342, 0.46, 0.416], ["F", "4g", 0.101, 0.1983, 0.8619], ["F", "4g", 0.1028, 0.1422, 0.369], ["F", "4g", 0.1939, 0.2953, 0.6018], ["F", "4g", 0.1922, 0.4145, 0.311], ["F", "4g", 0.2437, 0.1636, 0.1628], ["F", "4g", 0.3608, 0.417, 0.1056], ["F", "4g", 0.3789, 0.0681, 0.5913], ["F", "4g", 0.4135, 0.3198, 0.8224], ["F", "4g", 0.4826, 0.1739, 0.4621]], "relaxed_in": "r²SCAN", "starting_structure": "a measured one from the Crystallography Open Database", "slab": {"atoms": 168, "thickness_A": 27.0, "surface_cell": {"a": 7.95, "b": 11.88, "gamma": 90.0}}}, "ground_state": {"method": "r²SCAN", "program": "dft", "energy_above_hull_meV_per_atom": 0, "magnetic_order": "none"}, "notes_on_the_results": {"notes": ["As cut, the slab has an electric field inside, from a polar cut or from charge that passes between its sides, and it wasn't relaxed. Another termination of this face needn't have one. Such a field tilts a slab's levels, and makes its energy depend on its thickness. So its figures are unreliable, and none is given as a value.", "The remaining notes are on the crystal's structure and ground state.", "The ground state's band edges weren't searched for again with spin–orbit coupling, so its gap with that may be too wide."], "on_the_method": {"known_error": "None applies, since it gives no value."}}, "run_times": {"this_property": ["The learned potential PET-OMat, first guess at the structure, which DFT may not use (56 atoms): 14 s on 4 vCPUs (AMD EPYC).", "The learned potential PET-OMat, screening and relaxations of candidate slabs, 5 runs: from 3.3 min (at most 128 atoms, 1 face) to 18 min (at most 128 atoms, 9 faces) on 16 vCPUs, summing to 41 min.", "r²SCAN relaxation in a fixed cell, 4 runs (cell with vacuum): from 3.0 min (112 atoms, 4 k-points, 7 steps) to 5.8 min (168 atoms, 6 k-points, 6 steps) on 16 vCPUs (Intel Xeon), summing to 17 min.", "r²SCAN single point, 16 runs: from 16 s (56 atoms, 18 k-points) to 21 min (168 atoms, 35 k-points, cell with vacuum) on 16 vCPUs (Intel Xeon), summing to 56 min.", "r²SCAN single point with band energies, 4 runs: from 14 s (56 atoms, 12 k-points, bands at 1 k-point) to 8.9 min (168 atoms, 12 k-points, bands at 14 k-points, cell with vacuum) on 16 vCPUs (Intel Xeon), summing to 15 min.", "HSE06 single point with band energies (56 atoms, 12 k-points, bands at 1 k-point): 58 s on 32 vCPUs (Intel Xeon).", "HSE06 single point, 2 runs (112 atoms, cell with vacuum): 2.6 min (2 k-points) and 8.9 min (4 k-points) on 16 vCPUs (Intel Xeon).", "Together these used 38 vCPU-hours.", "These runs were for 4 cuts of its faces together."]}}